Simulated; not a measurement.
{"formula": "Li4MnV3O8", "space_group": "C2/m", "property": "relaxed structure and formation energy", "method": {"name": "r²SCAN+U (U = 1.7 eV on Mn and 1 eV on V)", "program": "dft", "known_error": "On oxides and halides with a U in our tests, it missed measured formation enthalpies by 0.03 eV per atom and volumes by 1% on average. Its competing phases and elements may have used any of our builds. Put on one zero, their energies agreed within 0.13 meV per atom in nine of ten, but about one magnetic run in fifty ended in another state."}, "notes": ["A learned potential took the relaxation's first steps, and DFT finished it. No distortion of lower symmetry was looked for, except any that an order of spins or orbitals brings, so the crystal may be unstable against one.", "The hull is built from a list of measured and predicted phases of these elements, in the same method. Most of those were relaxed by a learned potential and then loosely by DFT, which in a few left the potential's cell as it was.", "The energies of the metals with a U, and of O₂, F₂ and Cl₂, each have a shift that is fitted to measured formation enthalpies.", "A label such as Li1 counts that element's sites, in the structure's order.", "The formation energy is relative to bcc Li, Mn's fitted energy, V's fitted energy and O₂'s fitted energy.", "The relaxed crystal is itself among the listed phases, one from the Materials Project.", "In our tests on oxides, the gap in r²SCAN with a U missed measured ones by 0.5 eV on average, and was about as often too wide as too narrow.", "r²SCAN+U can choose the wrong magnetic order, or give one to a crystal that really has none."], "caution": "Some of these results are doubtful; see the notes after them.", "values": {"formation_energy_eV_per_atom": -2.389, "energy_above_hull_meV_per_atom": 33, "band_gap_eV": 0.72, "density_g_per_cm3": 4.19, "volume_Å3_per_atom": 9.01, "magnetic_order": "ferrimagnetic", "kind_of_order_is_decided_in_this_method": false, "net_moment_μB_per_formula_unit": 2.0, "dimensions_of_bonding": 3, "is_polar": false, "nearest_neighbours_Å": {"Mn–O": 1.95, "V–O": 1.99, "Li–O": 2.08}, "neighbours": {"Li1, Li2 and Li3": "6 O at 2.08 to 2.19 Å [LiO₆ octahedron, angles 84 to 96°]", "Mn": "6 O (4 at 1.95 and 2 at 2.20 Å) [MnO₆ octahedron, uneven bonds]", "V1 and V2": "6 O at 1.99 to 2.09 Å [VO₆ octahedron, angles 85 to 95°]", "O1": "2 V at 1.99 Å, 3 Li (1 at 2.08 and 2 at 2.12 Å) and 1 Mn at 2.20 Å", "O2": "3 V (2 at 2.00 and 1 at 2.09 Å) and 3 Li (2 at 2.11 and 1 at 2.19 Å)", "O3": "1 Mn at 1.95 Å, 2 V at 2.00 and 2.09 Å and 3 Li (1 at 2.11, 1 at 2.16 and 1 at 2.19 Å)"}, "shortest_distances_of_other_pairs_Å": {"Li–Li": 2.89, "Mn–V": 2.89, "V–V": 2.89, "Li–Mn": 2.92, "Li–V": 2.92}, "lowest_mixture_of_other_formulas": [{"formula": "LiVO2", "space_group": "R-3m", "share_of_atoms": 0.625, "formation_energy_eV_per_atom": -2.481, "structure_is_from": "the Materials Project"}, {"formula": "Li3VO4", "space_group": "Pmn2_1", "share_of_atoms": 0.25, "formation_energy_eV_per_atom": -2.5, "structure_is_from": "the Materials Project"}, {"formula": "MnO", "space_group": "Fm-3m", "share_of_atoms": 0.125, "formation_energy_eV_per_atom": -1.97, "structure_is_from": "the Materials Project"}], "energy_above_that_mixture_meV_per_atom": 33}, "structure": {"cell": {"a": 10.381, "b": 5.78, "c": 5.832, "beta": 124.54}, "sites": [["Li", "2a", 0, 0, 0], ["Li", "2b", 0, 0.5, 0], ["Li", "4f", 0.25, 0.25, 0.5], ["Mn", "2c", 0, 0, 0.5], ["V", "2d", 0, 0.5, 0.5], ["V", "4e", 0.25, 0.25, 0], ["O", "4i", 0.2575, 0, 0.773], ["O", "4i", 0.2558, 0, 0.2433], ["O", "8j", 0.0062, 0.2439, 0.7369]], "relaxed_in": "r²SCAN+U (U = 1.7 eV on Mn and 1 eV on V)", "before_relaxation": {"source": "a calculated one from the Materials Project", "space_group": "C2/m", "cell": {"a": 10.469, "b": 5.928, "c": 5.941, "beta": 124.24}, "sites": [["Li", "2a", 0, 0, 0], ["Li", "2b", 0, 0.5, 0], ["Li", "4f", 0.25, 0.25, 0.5], ["Mn", "2c", 0, 0, 0.5], ["V", "2d", 0, 0.5, 0.5], ["V", "4e", 0.25, 0.25, 0], ["O", "4i", 0.2566, 0, 0.7725], ["O", "4i", 0.2619, 0, 0.2507], ["O", "8j", 0.0103, 0.242, 0.7418]]}}, "notes_on_the_results": {"notes": ["Through their 6 O, Li1 and Li3 each share edges with 6 Li, 2 Mn and 4 V, and corners with 6 V. Through its 6 O, Li2 shares edges with 6 Li and 6 V, and corners with 6 Mn. Through its 6 O, Mn shares edges with 6 Li and 6 V, and corners with 6 Li. Through its 6 O, each V shares edges with 6 Li, 2 Mn and 4 V, and corners with 6 Li.", "Another structure of this formula, one from the Materials Project in space group P1, is level with the crystal, and has nearly the same volume.", "The magnetic order is undecided, since the lowest states are too close to rank with confidence.", "Against the structure on which the magnetic orders were first compared, the lowest one's relaxation shifts atoms by up to 0.06 Å.", "Occupations of the d shells' natural orbitals, out of 1 for each spin, with U = 1.7 eV on Mn and 1 eV on V: Mn, majority 1.00 × 3, 0.98, 0.45 and minority 0.26, 0.16, 0.09, 0.08 × 2; V1, majority 0.98 × 2, 0.28, 0.23, 0.16 and minority 0.24, 0.20, 0.10, 0.09 × 2; V2, majority 0.98, 0.95, 0.28, 0.23, 0.18 and minority 0.24, 0.20, 0.11, 0.09 × 2.", "The electrons with a U may settle in several states, and this is the lowest that a search found in this cell.", "Whether the band gap is direct is left open, since the calculated cell is nearly 4 copies of a smaller one, whose bands it folds together."]}, "run_times": {"relaxation_and_ground_state": ["The learned potential PET-OMat, first guess at the structure, which DFT may not use (16 atoms): 11 s on 4 vCPUs (AMD EPYC).", "r²SCAN+U single point, 10 runs (16 atoms, spin-polarised): from 18 s (72 k-points, light settings) to 28 s (4×4×4 k-mesh) on 4 vCPUs (Intel Xeon), summing to 3.8 min.", "r²SCAN+U single point, 19 runs (spin-polarised): from 8 s (32 atoms, 50 k-points, light settings) to 81 s (32 atoms, 160 k-points) on 16 vCPUs, summing to 7.6 min.", "r²SCAN+U search for the lowest filling of the orbitals, 2 runs (16 atoms, 16 k-points, spin-polarised, light settings): 25 s to 1.9 min each on 4 vCPUs (Intel Xeon).", "r²SCAN+U relaxation, 6 runs (spin-polarised): from 22 s (16 atoms, 300 k-points, 2 steps) to 61 s (32 atoms, 64 k-points, 8 steps) on 16 vCPUs (Intel Xeon), summing to 4.0 min.", "r²SCAN+U single point with band energies, 3 runs (16 atoms, 320 k-points, spin-polarised): from 21 s (bands at 54 k-points) to 43 s (bands at 240 k-points) on 16 vCPUs (Intel Xeon), summing to 85 s.", "Together these used 3.9 vCPU-hours."]}}